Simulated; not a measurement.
{"formula": "CsTlPo2", "space_group": "I4/mcm", "property": "orbital make-up of the electronic states", "method": {"name": "r²SCAN+rVV10, with Löwdin's projections of the states", "program": "our DFT code", "known_error": "In our tests on 61 crystals, our DFT code and VASP agreed within 0.05 eV on a centre and 1 point on a share nine times in ten, but another choice of orbitals often changes a share by 10 to 60% of itself, and typically moves a centre by 0.1 eV, or by 0.3 for an early metal's d and 0.7 for a metal's p."}, "notes": ["Our DFT code projects the states on free atoms' orbitals, made orthogonal by Löwdin's method, and our own script averages over energy, so counts and shares are approximate.", "A shell's centre is the mean energy of the middle 80% of its filled states, over all its element's atoms, and its marks are the means around their 10% and 90% points. Its count includes its share of the bonds, so a formally empty shell has one too.", "Energies are from the valence-band top, and states are counted down to −17 eV. A shell may have gaps between its marks, so its centre is a mean and needn't be a level. Weight in a distant band can pull a mark far out, and the centre too.", "The shares of the highest filled and the lowest empty state are means over any states that are degenerate with them. Those within 0.3 eV can differ, since a flatter band nearby can outweigh that state.", "The rest of the states lies in shells that aren't named, such as most elements' outer s, or in no orbital, as between the atoms. Most metals' empty p shells aren't projected on, so their neighbours' counts and shares take in part of that weight.", "The empty d shell of Cs isn't projected on, so the other atoms' shares take in part of that weight.", "These states are calculated without spin–orbit coupling, which would split Cs 5p, Po 6p and Tl 6p, and could mix or swap the make-up of the band edges.", "The remaining notes are on the crystal's structure and ground state.", "Nearly all the compounds of Po from which the hull is built are copies of like elements' compounds, so a missing competing phase is likelier than usual.", "Without spin–orbit coupling, the gap in r²SCAN+rVV10 of a compound of Pb, Bi or Po can be far wider than the real one, as it is in PbTe and Bi₂Te₃.", "With spin–orbit coupling a gap in r²SCAN+rVV10 is usually too narrow, so it needn't be nearer the real one than the gap without."], "values": {"filled_shells": {"Cs 5p": {"electrons_per_atom": 6.0, "centre_eV": -8.56, "lower_mark_eV": -9.0, "upper_mark_eV": -8.2}, "Tl 6s": {"electrons_per_atom": 1.4, "centre_eV": -5.89, "lower_mark_eV": -8.4, "upper_mark_eV": -5.3}, "Tl 6p": {"electrons_per_atom": 1.6, "centre_eV": -3.5, "lower_mark_eV": -12.4, "upper_mark_eV": -1.0}, "Po 6p": {"electrons_per_atom": 4.5, "centre_eV": -1.29, "lower_mark_eV": -3.9, "upper_mark_eV": -0.5}}, "shares_within_0.3_eV_of_the_valence_band_top_percent": {"Po 6p": 94, "Tl 6p": 3, "the rest": 3}, "shares_within_0.3_eV_of_the_conduction_band_bottom_percent": {"Po 6p": 59, "Tl 6s": 32, "Tl 6p": 2, "the rest": 7}, "shares_of_the_highest_filled_state_percent": {"Po 6p": 96, "Tl 6p": 1, "the rest": 3}, "shares_of_the_lowest_empty_state_percent": {"Po 6p": 57, "Tl 6s": 35, "the rest": 8}}, "structure": {"cell": {"a": 9.272, "c": 7.734}, "sites": [["Cs", "4a", 0, 0, 0.25], ["Tl", "4b", 0, 0.5, 0.25], ["Po", "8h", 0.1743, 0.6743, 0]], "relaxed_in": "r²SCAN+rVV10", "starting_structure": "a guess, made by putting other elements into a structure that a learned potential had relaxed, and scaling its cell"}, "ground_state": {"method": "r²SCAN+rVV10", "program": "our DFT code", "energy_above_hull_meV_per_atom": 48, "magnetic_order": "none"}, "notes_on_the_results": {"notes": ["The highest energy at which Cs 5p holds most of the states is −7.99 eV, and the next band begins 1.90 eV above that.", "The remaining notes are on the crystal's structure and ground state.", "Spin–orbit coupling takes the ground state's density of states at the Fermi level from 0.00 to 0.09 per eV per atom."]}, "run_times": {"this_property": ["Our DFT code, r²SCAN+rVV10 single point with density of states (8 atoms, 5×5×5 k-mesh, 10×10×10 k-mesh for the density of states): 38 s on 16 vCPUs (Intel Xeon)."]}}